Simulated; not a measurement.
{"formula": "AcBeZrN3", "space_group": "P2_1/m", "property": "refractive index and optical absorption", "method": {"name": "r²SCAN by independent particles, moved to HSE06's gap, without excitons, local fields, phonons or spin–orbit coupling", "program": "dft", "known_error": "In our tests on 54 crystals with direct gaps over 1.2 eV, it missed the refractive index measured below the gap by 3% on average, while Abbe numbers were about a quarter too high, and absorption near the edge was often only half the measured."}, "notes": ["The onsets share the error of HSE06's gap. In our tests on 150 semiconductors to which it gave 1 to 4 eV, HSE06 missed the measured gap by 0.3 eV on average, and was up to about 1 eV too narrow in ionic ones."], "caution": "Some of these results are doubtful; see the notes after them.", "values": {"refractive_index_at_long_wavelengths": 2.69, "electronic_permittivity": 7.23, "refractive_index_at_589_nm": 2.99, "refractive_index_at_589_nm_by_polarisation": {"along a": 2.85, "perpendicular to the ab plane": 2.93, "along b": 3.18}, "birefringence_at_long_wavelengths": 0.128, "birefringence_at_589_nm": 0.33, "abbe_number": null, "onset_of_direct_absorption_at_1_per_μm_eV": 1.7, "onset_above_band_gap_eV": 0.43, "onset_of_direct_absorption_at_10_per_μm_eV": 3.4, "direct_absorption_at_589_nm_per_μm": 3.4, "efficiency_of_an_ideal_solar_cell_0.5_μm_thick_by_direct_absorption_percent": 21.0}, "structure": {"cell": {"a": 7.081, "b": 3.336, "c": 7.248, "beta": 106.39}, "sites": [["Be", "2e", 0.1052, 0.25, 0.0749], ["Ac", "2e", 0.7362, 0.25, 0.1997], ["Zr", "2e", 0.6656, 0.25, 0.6659], ["N", "2e", 0.337, 0.25, 0.547], ["N", "2e", 0.3547, 0.25, 0.1304], ["N", "2e", 0.9718, 0.25, 0.8408]], "relaxed_in": "r²SCAN", "starting_structure": "a calculated one from the Alexandria database"}, "ground_state": {"method": "r²SCAN", "program": "dft", "energy_above_hull_meV_per_atom": 0, "magnetic_order": "none"}, "notes_on_the_results": {"notes": ["Every transition is moved up by 0.46 eV, which makes the least direct gap 1.35 eV, as in HSE06. The band gap in HSE06 is 1.27 eV, and without phonons nothing is absorbed between the two.", "The transition across r²SCAN's least direct gap, at Γ, is forbidden or nearly so: its Kane energy 2|p|²/m is under 0.01 eV. The first transition at that point whose mean Kane energy is 1 eV or more lies 2.85 eV higher.", "Direct absorption that is under 1 per μm, but can still matter in a thick piece, begins at the least direct gap of 1.35 eV.", "Some polarisation reaches 1 per μm at 1.64 eV, and at 2.03 eV all of them do, a spread of 0.40 eV. The first polarisation lies along b and the last at 38° from a, 90° apart.", "Up to 8 eV, the mean ε₂, smoothed by 0.1 eV, has a peak of 6.1 at 4.2 eV.", "Light of 589 nm lies above the direct gap, so the index there is the real part of a complex one, which we haven't tested and which can change fast with the wavelength. The mean index rises by 0.0085 from 656 to 486 nm, for an Abbe number of 233.2, which doesn't count, since the crystal absorbs at or near those wavelengths.", "Sunlight (AM1.5G) offers 36.6 mA/cm² above the band gap of 1.27 eV, of which a film 500 nm thick on a mirror, with no reflection at its front, absorbs 23.6 by direct transitions. With only the radiative loss of a perfect absorber with that gap, a film's efficiency would be 21.0%.", "Spin–orbit coupling, which is left out, narrows the least direct gap by 0.10 eV, and may move the onsets by as much.", "The remaining notes are on the crystal's structure and ground state.", "At its size, the gap in r²SCAN is typically 20 to 40% too narrow, by our tests, and can be under half the real one."]}, "run_times": {"this_property": ["HSE06 single point with band energies (12 atoms, 80 k-points, bands at 3 k-points): 51 s on 16 vCPUs (Intel Xeon).", "r²SCAN single point with independent-particle optics, 2 runs (12 atoms, 192 k-points): 36 s (1 k-point for the optics, 50 empty bands) and 11 min (70 empty bands, k·p interpolation between the k-points) on 4 vCPUs (Intel Xeon).", "Together these used 58 vCPU-minutes."]}}